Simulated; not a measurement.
{"formula": "EuHBr", "space_group": "P4/nmm", "property": "band gap", "method": {"name": "HSE06, without phonons or spin–orbit coupling", "program": "our DFT code", "known_error": "In our tests on three rock-salt chalcogenides of divalent europium, HSE06's gap was 1 to 1.5 eV narrower than the measured one, and we have no test on its other compounds."}, "notes": ["The least direct gap is taken within one spin.", "With divalent europium this gap depends on the code: VASP's is usually about 0.3 eV narrower than our DFT code's.", "HSE06's band edges were sought on its k-mesh, at points where the ground state's bands lie at or near their edges, and where its own levels pointed to a narrower gap. So a place that symmetry doesn't fix is usually taken from those bands, and is only rough.", "HSE06 with spin–orbit coupling isn't set up here for magnets.", "Coordinates of k are in the reciprocal axes of the conventional cell.", "The remaining notes are on the crystal's structure and ground state.", "r²SCAN can make the volume of a compound of divalent Eu 5% too small.", "r²SCAN puts europium's filled 4f states too high, so the real gap may be much wider than r²SCAN's.", "r²SCAN can choose the wrong magnetic order, or give one to a crystal that really has none."], "structure": {"origin_choice": 2, "cell": {"a": 4.138, "c": 7.271}, "sites": [["Eu", "2c", 0.25, 0.25, 0.1841], ["H", "2a", 0.75, 0.25, 0], ["Br", "2c", 0.25, 0.25, 0.6541]], "relaxed_in": "r²SCAN", "starting_structure": "a calculated one from the Open Quantum Materials Database"}, "values": {"band_gap_eV": 2.48, "gap_type": "indirect", "valence_top_at": "near k = (0.4, 0, 0)", "conduction_bottom_at": "Z", "least_direct_gap_eV": 2.55, "least_direct_gap_at": "Z", "band_gap_with_spin_orbit_eV": null}, "ground_state": {"method": "r²SCAN", "program": "our DFT code", "energy_above_hull_meV_per_atom": 0, "band_gap_eV": 0.68, "magnetic_order": "ferromagnetic"}, "notes_on_the_results": {"notes": ["Both edges belong to the majority spin."]}, "run_times": {"this_property": ["Our DFT code, HSE06 single point with band energies (6 atoms, 75 k-points, bands at 8 k-points, spin-polarised): 20 s on 16 vCPUs (AMD EPYC)."]}}